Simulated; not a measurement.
{"material": "Bi(0001) on Mo₂N(001) (anti-anatase structure)", "family": "metal films on conducting carbides and nitrides", "design": {"metal": "Bi(0001)", "substrate": "Mo2N(001)"}, "interface": "Bi(0001) on Mo₂N(001) (anti-anatase structure)", "metal_structure": "α-arsenic", "model": "A clean film on a clean face, at 0 K. It is strained to a common cell with at least six of its atoms to a layer, and never to a smaller one or a multiple of that, even where the two lattices match, so it usually meets the face at many different sites. The work of adhesion is the work to part them, or twice the metal's surface energy if that is less. The contact angle follows from it by the Young–Dupré equation.", "method": "r²SCAN+rVV10 with PAW at 450 eV, in the DFT code. The learned potential PET-MAD searched for the face's reconstruction and the film's placing, and DFT relaxed the lowest that it found, with the ceramic's lower half held and the film's outer layers rigid. There is no dipole correction. The metal's surface energy is for the film's own strain, by r²SCAN+rVV10, with its own PAW datasets and a smooth cutoff centred on 330 eV. The crystal was strained in the plane as the film is, and its planes' spacing was relaxed. A slab of eight such planes, with one cell in the plane and so no room to reconstruct, was relaxed along its normal, and counted from that crystal. Left free, its planes had moved sideways by under 0.5 Å. With no strain that method gives 0.31 J/m², against 0.31 at 450 eV in the DFT code. Each material's crystal, the ceramic's surface energy and an insulator's band edges were calculated once beforehand, and aren't among this design's timed runs. The crystals and edges are from the DFT code, and a surface energy whose method isn't given above is from the DFT code.", "check_against_measurements": {"summary": "The work of adhesion was compared with published wetting, mostly read at second hand (Samsonov 1980, Xiao 1996, Nicholas 1998, Frage 2002, and others). Nearly all is of liquid drops, whose works were divided by 0.78, the median ratio of the liquids' measured tensions to the calculated surface energies. Only six pairs on these crystals were scored, too few for a verdict. Changes between Ag, Cu, Co and Ni on TiN were 0.89 J/m² off, against 1.68 for predicting none. The one change of substrate was 2.7 J/m² off, against a single doubtful angle for Co on ZrN, so the least change is supported only for a change of metal. On TiN and TiC, Ag, Cu, Co and Sn came out 0.5 to 1.2 J/m² too high. Pairs that reacted in the laboratory or were disputed were left out, though some are allowed here, such as Co on TiC. The angle was not scored, and the height is unchecked. Those six are all on the rock salt structure. Two that were found later, Cu on Mo₂C and Ag on Ti₂SnC, were missed by 0.1 and 0.2 J/m². The second was calculated to wet fully, so its value is just twice silver's surface energy. The other structures are unchecked, as are films of Sb, Bi and compounds.", "properties": {"work of adhesion": {"bar": "missed, with an error in a change of 1.30 J/m² where at most 0.45 was allowed, on 4 independent changes where 8 were needed", "least_change_taken_as_resolved": "1.5 J/m²"}}}, "warnings": ["There is no spin–orbit coupling, which weakens the bonds of metallic bismuth, and lowers the conduction edge of a compound of lead or bismuth."], "caution": "Some of these results are doubtful; see the notes after them.", "work_of_adhesion_J_per_m2": 0.46, "work_to_part_J_per_m2": 1.21, "work_to_part_before_sides_relax_J_per_m2": 1.56, "work_to_part_by_PET_MAD_J_per_m2": 0.68, "given_back_as_sides_relax_J_per_m2": {"film": 0.25, "ceramic": 0.1}, "contact_angle_degrees": 0, "metal_surface_energy_J_per_m2": 0.23, "ceramic_surface_energy_mean_of_both_faces_J_per_m2": 2.3, "first_layer_above_highest_ceramic_atom_angstrom": 2.44, "first_layer_to_nearest_ceramic_atom": {"Bi–Mo": {"least_angstrom": 2.92, "mean_angstrom": 2.96, "film_atoms": 8, "film_atoms_near_the_least": 8, "near_means_within_angstrom": 0.35}, "Bi–N": {"least_angstrom": 2.82, "mean_angstrom": 3.24, "film_atoms": 8, "film_atoms_near_the_least": 3, "near_means_within_angstrom": 0.35}}, "in_the_top_angstrom_of_a_cell_of_the_bare_face": "1 N and 2 Mo", "area_angstrom2": 126.3, "film_principal_strains": [-0.0506, -0.0604], "angle_as_laid_between_film_shortest_in_plane_bond_and_face_shortest_repeat_degrees": 0.0, "k_mesh": [6, 1, 1], "crystals": ["Mo₂N is indexed in I41/amd, with a = 4.248 Å, c = 7.903 Å, as DFT relaxed it. It started from the Crystallography Open Database's entry 1541975, which PET-MAD relaxed first.", "Bi is indexed in R-3m, with a = 4.521 Å, c = 12.034 Å, as DFT relaxed it. It started from the Crystallography Open Database's entry 9009658, which PET-MAD relaxed first."], "structure_relaxed_by_PET_MAD": {"cell_angstrom": [[4.248, 0.0, 0.0], [0.0, 29.734, 0.0], [0.0, 0.0, 34.311]], "elements": ["Mo", "Mo", "Mo", "Mo", "Mo", "Mo", "Mo", "N", "N", "N", "N", "N", "N", "N", "Mo", "Mo", "Mo", "Mo", "Mo", "Mo", "Mo", "Mo", "Mo", "Mo", "Mo", "Mo", "Mo", "Mo", "N", "N", "N", "N", "N", "N", "N", "Mo", "Mo", "Mo", "Mo", "Mo", "Mo", "Mo", "Mo", "Mo", "Mo", "Mo", "Mo", "Mo", "Mo", "N", "N", "N", "N", "N", "N", "N", "Mo", "Mo", "Mo", "Mo", "Mo", "Mo", "Mo", "Mo", "Mo", "Mo", "Mo", "Mo", "Mo", "Mo", "N", "N", "N", "N", "N", "N", "N", "Mo", "Mo", "Mo", "Mo", "Mo", "Mo", "Mo", "Mo", "Mo", "Mo", "Mo", "Mo", "Mo", "Mo", "N", "N", "N", "N", "N", "N", "N", "Mo", "Mo", "Mo", "Mo", "Mo", "Mo", "Mo", "Mo", "Mo", "Mo", "Mo", "Mo", "Mo", "Mo", "N", "N", "N", "N", "N", "N", "N", "Mo", "Mo", "Mo", "Mo", "Mo", "Mo", "Mo", "Bi", "Bi", "Bi", "Bi", "Bi", "Bi", "Bi", "Bi", "Bi", "Bi", "Bi", "Bi", "Bi", "Bi", "Bi", "Bi", "Bi", "Bi", "Bi", "Bi", "Bi", "Bi", "Bi", "Bi", "Bi", "Bi", "Bi", "Bi", "Bi", "Bi", "Bi", "Bi", "Bi", "Bi", "Bi", "Bi", "Bi", "Bi", "Bi", "Bi", "Bi", "Bi", "Bi", "Bi", "Bi", "Bi", "Bi", "Bi"], "positions_angstrom": [[0.012, 0.001, 5.77], [0.012, 4.249, 5.77], [0.012, 8.496, 5.77], [0.012, 12.744, 5.77], [0.012, 16.992, 5.77], [0.012, 21.24, 5.77], [0.012, 25.487, 5.77], [4.247, 2.123, 5.5], [4.247, 6.371, 5.5], [4.247, 10.618, 5.5], [4.247, 14.866, 5.5], [4.247, 19.114, 5.5], [4.247, 23.362, 5.5], [4.247, 27.609, 5.5], [2.124, 2.125, 5.861], [2.124, 6.373, 5.861], [2.124, 10.621, 5.861], [2.124, 14.868, 5.861], [2.124, 19.116, 5.861], [2.124, 23.364, 5.861], [2.124, 27.612, 5.861], [2.127, 29.732, 7.546], [2.127, 4.246, 7.546], [2.127, 8.494, 7.546], [2.127, 12.741, 7.546], [2.127, 16.989, 7.546], [2.127, 21.237, 7.546], [2.127, 25.484, 7.546], [4.247, 29.734, 7.765], [4.247, 4.247, 7.765], [4.247, 8.495, 7.765], [4.247, 12.742, 7.765], [4.247, 16.99, 7.765], [4.247, 21.238, 7.765], [4.247, 25.486, 7.765], [4.241, 2.124, 7.66], [4.241, 6.371, 7.66], [4.241, 10.619, 7.66], [4.241, 14.867, 7.66], [4.241, 19.114, 7.66], [4.241, 23.362, 7.66], [4.241, 27.61, 7.66], [2.124, 2.124, 9.612], [2.124, 6.372, 9.612], [2.124, 10.619, 9.612], [2.124, 14.867, 9.612], [2.124, 19.115, 9.612], [2.124, 23.363, 9.612], [2.124, 27.61, 9.612], [2.124, 0.0, 9.722], [2.124, 4.248, 9.722], [2.124, 8.496, 9.722], [2.124, 12.743, 9.722], [2.124, 16.991, 9.722], [2.124, 21.239, 9.722], [2.124, 25.486, 9.722], [0.0, 0.0, 9.832], [0.0, 4.248, 9.832], [0.0, 8.496, 9.832], [0.0, 12.743, 9.832], [0.0, 16.991, 9.832], [0.0, 21.239, 9.832], [0.0, 25.486, 9.832], [0.005, 2.127, 11.503], [0.003, 6.373, 11.496], [-0.002, 10.619, 11.502], [-0.002, 14.867, 11.503], [0.001, 19.113, 11.493], [0.005, 23.363, 11.502], [0.004, 27.611, 11.484], [2.123, 2.114, 11.707], [2.122, 6.363, 11.713], [2.117, 10.612, 11.698], [2.117, 14.865, 11.703], [2.12, 19.109, 11.717], [2.123, 23.354, 11.705], [2.123, 27.602, 11.713], [2.138, -0.011, 11.772], [2.138, 4.239, 11.766], [2.136, 8.484, 11.78], [2.124, 12.743, 11.772], [2.134, 16.996, 11.781], [2.136, 21.232, 11.768], [2.138, 25.484, 11.771], [4.238, -0.02, 13.738], [4.229, 4.247, 13.727], [4.216, 8.474, 13.726], [4.18, 12.745, 13.7], [4.214, 17.006, 13.738], [4.223, 21.226, 13.735], [4.236, 25.493, 13.716], [0.006, 2.116, 13.596], [-0.001, 6.368, 13.574], [-0.027, 10.611, 13.586], [-0.027, 14.876, 13.589], [-0.003, 19.11, 13.565], [0.004, 23.354, 13.592], [0.007, 27.606, 13.55], [2.139, 2.083, 13.844], [2.14, 6.332, 13.86], [2.12, 10.609, 13.826], [2.121, 14.887, 13.834], [2.137, 19.149, 13.868], [2.138, 23.359, 13.837], [2.142, 27.605, 13.861], [2.119, 29.777, 15.611], [2.1, 4.244, 15.606], [2.115, 8.542, 15.593], [1.99, 12.736, 15.588], [2.112, 16.941, 15.618], [2.091, 21.262, 15.618], [2.122, 25.432, 15.586], [-0.02, -0.043, 15.856], [-0.051, 4.169, 15.824], [-0.028, 8.449, 15.846], [-0.19, 12.732, 15.784], [-0.032, 17.019, 15.858], [-0.066, 21.297, 15.841], [-0.018, 25.495, 15.832], [4.31, 2.062, 15.617], [4.348, 6.296, 15.635], [4.343, 10.591, 15.596], [4.345, 14.873, 15.604], [4.345, 19.177, 15.635], [4.316, 23.394, 15.609], [4.323, 27.599, 15.624], [4.567, 35.399, 18.576], [2.19, 31.625, 17.982], [4.367, 27.569, 18.545], [2.178, 23.775, 18.066], [4.539, 19.667, 18.489], [2.309, 16.198, 18.504], [4.99, 12.766, 18.563], [2.316, 38.852, 18.458], [2.442, 36.487, 20.393], [4.32, 32.751, 19.961], [2.241, 29.144, 19.956], [4.306, 24.99, 20.073], [2.41, 21.275, 19.86], [4.449, 17.367, 20.347], [2.818, 13.857, 20.409], [4.458, 40.016, 20.23], [4.682, 37.498, 23.187], [2.558, 33.782, 23.187], [4.682, 30.065, 23.187], [2.558, 26.348, 23.187], [4.682, 22.631, 23.187], [2.558, 18.915, 23.187], [4.682, 15.198, 23.187], [2.558, 11.481, 23.187], [4.682, 35.021, 24.799], [2.558, 31.304, 24.799], [4.682, 27.587, 24.799], [2.558, 23.87, 24.799], [4.682, 20.154, 24.799], [2.558, 16.437, 24.799], [4.682, 12.72, 24.799], [2.558, 38.737, 24.799], [2.558, 36.26, 27.198], [4.682, 32.543, 27.198], [2.558, 28.826, 27.198], [4.682, 25.109, 27.198], [2.558, 21.392, 27.198], [4.682, 17.676, 27.198], [2.558, 13.959, 27.198], [4.682, 39.976, 27.198], [4.682, 37.498, 28.811], [2.558, 33.782, 28.811], [4.682, 30.065, 28.811], [2.558, 26.348, 28.811], [4.682, 22.631, 28.811], [2.558, 18.915, 28.811], [4.682, 15.198, 28.811], [2.558, 11.481, 28.811]]}, "structure_relaxed_by_DFT": {"cell_angstrom": [[4.248, 0.0, 0.0], [0.0, 29.734, 0.0], [0.0, 0.0, 34.311]], "elements": ["Mo", "Mo", "Mo", "Mo", "Mo", "Mo", "Mo", "N", "N", "N", "N", "N", "N", "N", "Mo", "Mo", "Mo", "Mo", "Mo", "Mo", "Mo", "Mo", "Mo", "Mo", "Mo", "Mo", "Mo", "Mo", "N", "N", "N", "N", "N", "N", "N", "Mo", "Mo", "Mo", "Mo", "Mo", "Mo", "Mo", "Mo", "Mo", "Mo", "Mo", "Mo", "Mo", "Mo", "N", "N", "N", "N", "N", "N", "N", "Mo", "Mo", "Mo", "Mo", "Mo", "Mo", "Mo", "Mo", "Mo", "Mo", "Mo", "Mo", "Mo", "Mo", "N", "N", "N", "N", "N", "N", "N", "Mo", "Mo", "Mo", "Mo", "Mo", "Mo", "Mo", "Mo", "Mo", "Mo", "Mo", "Mo", "Mo", "Mo", "N", "N", "N", "N", "N", "N", "N", "Mo", "Mo", "Mo", "Mo", "Mo", "Mo", "Mo", "Mo", "Mo", "Mo", "Mo", "Mo", "Mo", "Mo", "N", "N", "N", "N", "N", "N", "N", "Mo", "Mo", "Mo", "Mo", "Mo", "Mo", "Mo", "Bi", "Bi", "Bi", "Bi", "Bi", "Bi", "Bi", "Bi", "Bi", "Bi", "Bi", "Bi", "Bi", "Bi", "Bi", "Bi", "Bi", "Bi", "Bi", "Bi", "Bi", "Bi", "Bi", "Bi", "Bi", "Bi", "Bi", "Bi", "Bi", "Bi", "Bi", "Bi", "Bi", "Bi", "Bi", "Bi", "Bi", "Bi", "Bi", "Bi", "Bi", "Bi", "Bi", "Bi", "Bi", "Bi", "Bi", "Bi"], "positions_angstrom": [[0.012, 0.001, 5.77], [0.012, 4.249, 5.77], [0.012, 8.496, 5.77], [0.012, 12.744, 5.77], [0.012, 16.992, 5.77], [0.012, 21.24, 5.77], [0.012, 25.487, 5.77], [4.247, 2.123, 5.5], [4.247, 6.371, 5.5], [4.247, 10.618, 5.5], [4.247, 14.866, 5.5], [4.247, 19.114, 5.5], [4.247, 23.362, 5.5], [4.247, 27.609, 5.5], [2.124, 2.125, 5.861], [2.124, 6.373, 5.861], [2.124, 10.621, 5.861], [2.124, 14.868, 5.861], [2.124, 19.116, 5.861], [2.124, 23.364, 5.861], [2.124, 27.612, 5.861], [2.127, 29.732, 7.546], [2.127, 4.246, 7.546], [2.127, 8.494, 7.546], [2.127, 12.741, 7.546], [2.127, 16.989, 7.546], [2.127, 21.237, 7.546], [2.127, 25.484, 7.546], [4.247, 29.734, 7.765], [4.247, 4.247, 7.765], [4.247, 8.495, 7.765], [4.247, 12.742, 7.765], [4.247, 16.99, 7.765], [4.247, 21.238, 7.765], [4.247, 25.486, 7.765], [4.241, 2.124, 7.66], [4.241, 6.371, 7.66], [4.241, 10.619, 7.66], [4.241, 14.867, 7.66], [4.241, 19.114, 7.66], [4.241, 23.362, 7.66], [4.241, 27.61, 7.66], [2.124, 2.124, 9.612], [2.124, 6.372, 9.612], [2.124, 10.619, 9.612], [2.124, 14.867, 9.612], [2.124, 19.115, 9.612], [2.124, 23.363, 9.612], [2.124, 27.61, 9.612], [2.124, 0.0, 9.722], [2.124, 4.248, 9.722], [2.124, 8.496, 9.722], [2.124, 12.743, 9.722], [2.124, 16.991, 9.722], [2.124, 21.239, 9.722], [2.124, 25.486, 9.722], [0.0, 0.0, 9.832], [0.0, 4.248, 9.832], [0.0, 8.496, 9.832], [0.0, 12.743, 9.832], [0.0, 16.991, 9.832], [0.0, 21.239, 9.832], [0.0, 25.486, 9.832], [-0.0, 2.139, 11.502], [-0.001, 6.369, 11.487], [-0.006, 10.616, 11.496], [-0.006, 14.867, 11.491], [-0.001, 19.118, 11.486], [-0.0, 23.36, 11.5], [0.001, 27.616, 11.482], [2.122, 2.119, 11.718], [2.12, 6.378, 11.728], [2.116, 10.616, 11.718], [2.115, 14.88, 11.713], [2.121, 19.117, 11.735], [2.121, 23.366, 11.713], [2.123, 27.613, 11.727], [2.127, -0.007, 11.782], [2.124, 4.248, 11.783], [2.115, 8.492, 11.795], [2.116, 12.747, 11.784], [2.115, 17.01, 11.789], [2.126, 21.234, 11.776], [2.127, 25.494, 11.785], [4.251, -0.007, 13.724], [4.244, 4.263, 13.64], [4.243, 8.476, 13.731], [4.21, 12.754, 13.639], [4.244, 17.02, 13.714], [4.241, 21.238, 13.68], [4.253, 25.504, 13.683], [0.004, 2.125, 13.58], [-0.001, 6.384, 13.56], [-0.013, 10.614, 13.58], [-0.018, 14.884, 13.575], [0.001, 19.118, 13.558], [0.005, 23.366, 13.58], [0.007, 27.62, 13.547], [2.128, 2.094, 13.837], [2.127, 6.367, 13.872], [2.109, 10.614, 13.851], [2.109, 14.906, 13.842], [2.13, 19.132, 13.885], [2.129, 23.367, 13.832], [2.134, 27.598, 13.87], [2.134, 29.776, 15.584], [2.111, 4.194, 15.562], [2.134, 8.523, 15.582], [2.034, 12.748, 15.539], [2.133, 16.966, 15.576], [2.111, 21.31, 15.563], [2.135, 25.456, 15.534], [0.008, -0.063, 15.814], [-0.029, 4.23, 15.682], [0.021, 8.508, 15.834], [-0.138, 12.779, 15.701], [0.017, 17.035, 15.812], [-0.029, 21.26, 15.751], [0.005, 25.499, 15.766], [4.264, 2.052, 15.627], [4.285, 6.373, 15.636], [4.25, 10.643, 15.603], [4.259, 14.907, 15.598], [4.29, 19.158, 15.639], [4.266, 23.378, 15.63], [4.289, 27.585, 15.644], [4.739, 35.01, 18.435], [2.175, 31.833, 17.757], [4.624, 27.459, 18.557], [2.147, 23.599, 17.831], [4.812, 19.83, 18.462], [2.449, 16.152, 18.359], [5.195, 12.473, 18.283], [2.478, 38.473, 18.471], [2.568, 36.1, 20.304], [4.395, 32.424, 20.172], [2.52, 29.245, 19.768], [4.412, 24.87, 20.134], [2.7, 21.389, 19.979], [4.577, 17.394, 20.159], [3.023, 13.702, 20.065], [4.633, 39.82, 20.097], [4.635, 37.455, 22.772], [2.512, 33.739, 22.772], [4.635, 30.022, 22.772], [2.512, 26.305, 22.772], [4.635, 22.588, 22.772], [2.512, 18.872, 22.772], [4.635, 15.155, 22.772], [2.512, 11.438, 22.772], [4.635, 34.978, 24.385], [2.512, 31.261, 24.385], [4.635, 27.544, 24.385], [2.512, 23.827, 24.385], [4.635, 20.11, 24.385], [2.512, 16.394, 24.385], [4.635, 12.677, 24.385], [2.512, 38.694, 24.385], [2.512, 36.216, 26.783], [4.635, 32.5, 26.783], [2.512, 28.783, 26.783], [4.635, 25.066, 26.783], [2.512, 21.349, 26.783], [4.635, 17.632, 26.783], [2.512, 13.916, 26.783], [4.635, 39.933, 26.783], [4.635, 37.455, 28.396], [2.512, 33.739, 28.396], [4.635, 30.022, 28.396], [2.512, 26.305, 28.396], [4.635, 22.588, 28.396], [2.512, 18.872, 28.396], [4.635, 15.155, 28.396], [2.512, 11.438, 28.396]]}, "work_of_adhesion_is_capped": "The calculated work to part is larger than the metal's own work of cohesion, so the work of adhesion is the latter. The work to part is the interface's, and a margin of under about 0.1 J/m² doesn't settle which would break first.", "notes_on_the_results": {"warnings": ["To fit the cell, the film's area is reduced by over 5%. The metal's surface energy is that strained film's. The comparison with measurements used unstrained ones, so it doesn't test this one.", "The work to part, the contact angle and any cap on the work of adhesion are the strained film's too. A thick film or a drop would shed the strain, and its values would need a less strained cell."]}, "run_times": ["search of a film's placings with PET-MAD (174 atoms): 274 s on 16 vCPUs (Intel Xeon).", "r²SCAN+rVV10 relaxation of a slab, 5 runs (48 to 174 atoms): 92 to 2,298 s each on 16 vCPUs (AMD EPYC, Intel Xeon).", "r²SCAN+rVV10 relaxation of a metal's crystal and slab, 4 runs (2 to 8 atoms): 14 to 52 s each on 16 vCPUs (AMD EPYC, Intel Xeon)."]}